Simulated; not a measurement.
{"formula": "NbBr3", "space_group": "P-1", "property": "orbital make-up of the electronic states", "method": {"name": "r²SCAN+rVV10, with Löwdin's projections of the states", "program": "our DFT code", "known_error": "In our tests on 61 crystals, our DFT code and VASP agreed within 0.05 eV on a centre and 1 point on a share nine times in ten, but another choice of orbitals often changes a share by 10 to 60% of itself, and typically moves a centre by 0.1 eV, or by 0.3 for an early metal's d and 0.7 for a metal's p."}, "notes": ["Our DFT code projects the states on free atoms' orbitals, made orthogonal by Löwdin's method, and our own script averages over energy, so counts and shares are approximate.", "A shell's centre is the mean energy of the middle 80% of its filled states, over all its element's atoms, and its marks are the means around their 10% and 90% points. Its count includes its share of the bonds, so a formally empty shell has one too.", "Energies are from the valence-band top, and states are counted down to −17 eV. A shell may have gaps between its marks, so its centre is a mean and needn't be a level. Weight in a distant band can pull a mark far out, and the centre too.", "The shares of the highest filled and the lowest empty state are means over any states that are degenerate with them. Those within 0.3 eV can differ, since a flatter band nearby can outweigh that state.", "The rest of the states lies in shells that aren't named, such as most elements' outer s, or in no orbital, as between the atoms. Most metals' empty p shells aren't projected on, so their neighbours' counts and shares take in part of that weight.", "These states are calculated without spin–orbit coupling, which would split Br 4p."], "caution": "The crystal's structure or ground state is in some doubt; see the notes after the results.", "structure": {"cell": {"a": 6.131, "b": 6.136, "c": 7.188, "alpha": 69.07, "beta": 66.68, "gamma": 64.1}, "sites": [["Nb", "2i", 0.1285, 0.1284, 0.0003], ["Br", "2i", 0.0742, 0.75, 0.2872], ["Br", "2i", 0.2411, 0.5624, 0.7796], ["Br", "2i", 0.4276, 0.1007, 0.2228]], "relaxed_in": "r²SCAN+rVV10", "starting_structure": "a calculated one from the Alexandria database"}, "values": {"filled_shells": {"Nb 4d": {"electrons_per_atom": 3.9, "centre_eV": -3.19, "lower_mark_eV": null, "upper_mark_eV": -0.3}, "Br 4p": {"electrons_per_atom": 5.2, "centre_eV": -4.09, "lower_mark_eV": -5.7, "upper_mark_eV": -2.5}}, "shares_within_0.3_eV_of_the_valence_band_top_percent": {"Nb 4d": 69, "Br 4p": 28, "the rest": 2}, "shares_within_0.3_eV_of_the_conduction_band_bottom_percent": {"Nb 4d": 84, "Br 4p": 14, "the rest": 2}, "shares_of_the_highest_filled_state_percent": {"Nb 4d": 62, "Br 4p": 35, "the rest": 2}, "shares_of_the_lowest_empty_state_percent": {"Nb 4d": 87, "Br 4p": 10, "the rest": 3}}, "ground_state": {"method": "r²SCAN+rVV10", "program": "our DFT code", "energy_above_hull_meV_per_atom": 53, "magnetic_order": "none"}, "notes_on_the_results": {"notes": ["Part of Nb 4d lies far down, among the s bands, which pull its lower mark down to −8.5 eV, so that isn't given as a value.", "The remaining notes are on the crystal's structure and ground state.", "In r²SCAN+rVV10, a gap as narrow as this crystal's is often half the real one, or less."]}, "run_times": {"this_property": ["Our DFT code, r²SCAN+rVV10 single point with density of states (8 atoms, 180 k-points, 1,089-point k-mesh for the density of states): 68 s on 16 vCPUs (Intel Xeon)."]}}